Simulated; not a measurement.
{"formula": "BaAu2F12", "space_group": "P-43m", "property": "dielectric response", "method": {"name": "r²SCAN perturbation theory, at 0 K", "program": "dft"}, "notes": ["The indices and the reflectance, at normal incidence, hold well below the gap and above the vibrations, and the polarisability is by Clausius and Mossotti's relation.", "Tensors have x along a and y in the plane of a and b, and a Born tensor is that of the atom at its site's listed position, with a row for each direction of the field. An element's sites are numbered in the structure's order.", "The listed frequencies are harmonic, at Γ and transverse, with each degenerate set given once, and a negative one is imaginary. Stability away from Γ wasn't calculated.", "The values leave out spin–orbit coupling.", "The remaining notes are on the crystal's structure and ground state.", "A real form can lie above another if it is made at high pressure or temperature. DFT can also misrank two forms, as r²SCAN puts rutile above anatase, and hcp Co above bcc.", "In our tests on compounds of Rh, Ir, Pd, Pt or Au with oxygen or a halogen, the gap in r²SCAN was typically 30 to 50% narrower than HSE06's, which may itself be too wide.", "With spin–orbit coupling a gap in r²SCAN is usually too narrow, so it needn't be nearer the real one than the gap without."], "caution": "The crystal's structure or ground state is in some doubt; see the notes after the results.", "structure": {"cell": {"a": 10.267}, "sites": [["Ba", "1a", 0, 0, 0], ["Ba", "3d", 0.5, 0, 0], ["Au", "4e", 0.2141, 0.2141, 0.2141], ["Au", "4e", 0.7164, 0.7164, 0.7164], ["F", "12i", 0.0858, 0.0858, 0.2654], ["F", "12i", 0.1578, 0.1578, 0.6496], ["F", "12i", 0.3356, 0.3356, 0.1507], ["F", "12i", 0.4049, 0.4049, 0.7804]], "relaxed_in": "r²SCAN", "starting_structure": "a measured one from the Crystallography Open Database"}, "values": {"static_permittivity": null, "electronic_permittivity": 2.33, "ionic_permittivity": null, "refractive_index": 1.53, "principal_refractive_indices": [1.527, 1.527, 1.527], "birefringence": 0.0, "reflectance_below_the_gap": 0.043, "electronic_polarisability_Å3_per_formula_unit": 19.9, "static_permittivity_tensor": null, "electronic_permittivity_tensor": [[2.33, 0, 0], [0, 2.33, 0], [0, 0, 2.33]], "born_charges_e": [{"site": "Ba1", "mean": 2.49}, {"site": "Ba2", "mean": 2.96, "tensor": [[3.65, 0, 0], [0, 2.61, 0], [0, 0, 2.61]]}, {"site": "Au1", "mean": 2.71, "tensor": [[2.71, 0.14, 0.14], [0.14, 2.71, 0.14], [0.14, 0.14, 2.71]]}, {"site": "Au2", "mean": 2.81, "tensor": [[2.81, 0.03, 0.03], [0.03, 2.81, 0.03], [0.03, 0.03, 2.81]]}, {"site": "F1", "mean": -0.9, "tensor": [[-0.97, -0.64, 0.32], [-0.64, -0.97, 0.32], [0.23, 0.23, -0.77]]}, {"site": "F2", "mean": -0.92, "tensor": [[-1.06, -0.75, -0.48], [-0.75, -1.06, -0.48], [-0.34, -0.34, -0.64]]}, {"site": "F3", "mean": -0.45, "tensor": [[-0.52, -0.3, 0.22], [-0.3, -0.52, 0.22], [0.16, 0.16, -0.3]]}, {"site": "F4", "mean": -0.52, "tensor": [[-0.62, -0.35, -0.23], [-0.35, -0.62, -0.23], [-0.18, -0.18, -0.3]]}], "infrared_active_frequencies_cm-1": [-33, 18, 39, 50, 64, 69, 85, 129, 186, 197, 202, 203, 223, 244, 252, 267, 273, 289, 548, 559, 583, 604, 649, 654, 660, 669], "permittivity_that_each_adds": null, "other_optical_frequencies_cm-1": [-55, -53, -43, -15, 33, 34, 44, 51, 55, 57, 73, 76, 84, 93, 94, 182, 182, 192, 205, 208, 214, 215, 219, 222, 222, 235, 239, 242, 249, 255, 261, 266, 272, 277, 305, 549, 554, 566, 575, 608, 612, 652, 653, 654, 661, 677, 681], "highest_polar_longitudinal_frequency_cm-1": 677}, "ground_state": {"method": "r²SCAN", "program": "dft", "energy_above_hull_meV_per_atom": 39, "magnetic_order": "none"}, "notes_on_the_results": {"notes": ["The static permittivity is too unsure to count as a result. A vibration at Γ is imaginary, at 55i cm⁻¹, so in r²SCAN the crystal would distort, unless zero-point motion or heat holds it. The ions' response holds only at a minimum. Moving the atoms along the vibration at 55i cm⁻¹ would lower the space group to P-4, R3 or Cm, or further, depending on how its components are combined. From the electrons and the real vibrations alone, the static permittivity would be 6.00.", "The lowest optical vibration's kinetic energy is 98% F, and the highest one's 84% F and 16% Au.", "By site, the lowest vibration's kinetic energy is 28% F2, 28% F3, 23% F1 and 20% F4.", "The remaining notes are on the crystal's structure and ground state.", "The crystal's relaxation moved far from the starting structure.", "Its volume ends 12% larger than in the measured structure from which it began, which is beyond the usual error.", "The crystal lies 39 meV per atom above another structure of this formula, one built by analogy with a form of BaSb₂F₁₂, in space group P1.", "The ground state's band edges weren't searched for again with spin–orbit coupling, so its gap with that may be too wide."], "on_the_method": {"known_error": "In our tests against measurements, in r²SCAN, electronic permittivities under 5, in transition metals' compounds, were typically 10% off (4 crystals)."}}, "run_times": {"this_property": ["r²SCAN DFPT Γ-point phonons, permittivity and Born charges with their ground state (60 atoms, 3×3×3 k-mesh, further k-points of its own for the field's response): 8.0 min on 16 vCPUs (AMD EPYC)."]}}